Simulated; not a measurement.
{"formula": "TiZn", "space_group": "P4/mmm", "property": "altermagnetism and spin splitting", "method": {"name": "r²SCAN", "program": "dft", "known_error": "Its classing of a given order agreed with a second analysis for all 137 antiferromagnets in our tests, so it is as sure as the calculated order and structure."}, "notes": ["The remaining notes are on the crystal's structure and ground state.", "r²SCAN can give a metal moments that are too large, or that the real one lacks, and can choose the wrong order."], "values": {"is_altermagnet": false, "largest_spin_moment_within_a_sphere_μB": 0.76}, "structure": {"cell": {"a": 2.822, "c": 3.858}, "sites": [["Ti", "1a", 0, 0, 0], ["Zn", "1d", 0.5, 0.5, 0.5]], "relaxed_in": "r²SCAN", "starting_structure": "a calculated one from the Open Quantum Materials Database"}, "ground_state": {"method": "r²SCAN", "program": "dft", "energy_above_hull_meV_per_atom": 0, "magnetic_order": "antiferromagnetic"}, "notes_on_the_results": {"notes": ["In the calculated order, spins are parallel out to 2.82 Å, and opposed in all of the Ti–Ti pairs at 3.86 Å and in none at 3.99 Å. The real crystal's pattern can be another.", "It isn't an altermagnet, since a translation takes one spin's atoms to the other's, which makes the two spins' bands the same at every k-point. None of the orders that were searched is one."]}}